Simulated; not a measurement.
{"formula": "Sr2HfNbO6", "space_group": "P4/mmm", "property": "relaxed structure and formation energy", "method": {"name": "r²SCAN", "program": "dft", "known_error": "On oxides and halides in our tests, it missed measured formation enthalpies by 0.07 eV per atom and volumes by 1% on average. Its competing phases and elements may have used any of our builds. Put on one zero, their energies agreed within 0.13 meV per atom in nine of ten, but about one magnetic run in fifty ended in another state."}, "notes": ["A learned potential took the relaxation's first steps, and DFT finished it. No distortion of lower symmetry was looked for, except any that an order of spins or orbitals brings, so the crystal may be unstable against one.", "The values with spin–orbit coupling rest on a further run, with no atom moved and the spins started along c. All the others leave it out.", "The hull is built from a list of measured and predicted phases of these elements, in the same method. Most of those were relaxed by a learned potential and then loosely by DFT, which in a few left the potential's cell as it was.", "In our tests the cohesive energies of 22 transition metals missed by 0.4 eV per atom on average, and a compound carries its elements' errors in proportion.", "The states at the Fermi level are averaged over about 0.1 eV.", "A label such as O1 counts that element's sites, in the structure's order.", "The formation energy is relative to fcc Sr (ferromagnetic in r²SCAN, unlike the real metal; the moments lower that metal by about 8 meV per Sr atom), hcp Hf, bcc Nb and O₂ molecules.", "Without a U, r²SCAN can turn an insulating oxide or halide with moments into a metal.", "r²SCAN can give a metal moments that are too large, or that the real one lacks, and can choose the wrong order."], "structure": {"cell": {"a": 4.076, "c": 8.181}, "sites": [["Sr", "2g", 0, 0, 0.2525], ["Hf", "1c", 0.5, 0.5, 0], ["Nb", "1d", 0.5, 0.5, 0.5], ["O", "2e", 0, 0.5, 0.5], ["O", "2f", 0, 0.5, 0], ["O", "2h", 0.5, 0.5, 0.2526]], "relaxed_in": "r²SCAN", "before_relaxation": {"source": "a calculated one from the Alexandria database", "space_group": "P4/mmm", "cell": {"a": 4.115, "c": 8.243}, "sites": [["Sr", "2g", 0, 0, 0.2525], ["Hf", "1c", 0.5, 0.5, 0], ["Nb", "1d", 0.5, 0.5, 0.5], ["O", "2e", 0, 0.5, 0.5], ["O", "2f", 0, 0.5, 0], ["O", "2h", 0.5, 0.5, 0.2515]]}}, "values": {"formation_energy_eV_per_atom": -3.332, "energy_above_hull_meV_per_atom": 42, "cohesive_energy_eV_per_atom": 6.67, "band_gap_eV": 0.0, "states_at_fermi_level_per_eV_per_atom": 0.13, "unenhanced_sommerfeld_coefficient_mJ_per_K2_per_mol_of_atoms": 0.3, "density_g_per_cm3": 6.63, "volume_Å3_per_atom": 13.59, "magnetic_order": "antiferromagnetic", "kind_of_order_is_decided_in_this_method": true, "net_moment_μB_per_formula_unit": 0.0, "formation_energy_with_spin_orbit_eV_per_atom": -3.331, "band_gap_with_spin_orbit_eV": 0.0, "states_at_fermi_level_with_spin_orbit_per_eV_per_atom": 0.13, "dimensions_of_bonding": 3, "is_polar": false, "nearest_neighbours_Å": {"Nb–O": 2.02, "Hf–O": 2.04, "Sr–O": 2.87}, "neighbours": {"Sr": "12 O (4 at 2.87, 4 at 2.88 and 4 at 2.90 Å) [SrO₁₂ cuboctahedron]", "Hf": "6 O (4 at 2.04 and 2 at 2.07 Å) [HfO₆ octahedron]", "Nb": "6 O (2 at 2.02 and 4 at 2.04 Å) [NbO₆ octahedron]", "O1": "2 Nb at 2.04 Å (180° apart) and 4 Sr at 2.87 Å", "O2": "2 Hf at 2.04 Å (180° apart) and 4 Sr at 2.90 Å", "O3": "1 Nb at 2.02 Å, 1 Hf at 2.07 Å (Nb–O–Hf 180°) and 4 Sr at 2.88 Å"}, "shortest_distances_of_other_pairs_Å": {"Sr–Nb": 3.52, "Sr–Hf": 3.55}, "lowest_mixture_of_other_formulas": [{"formula": "SrHfO3", "space_group": "Pnma", "share_of_atoms": 0.5, "formation_energy_eV_per_atom": -3.652, "structure_is_from": "the Materials Project"}, {"formula": "SrNbO3", "space_group": "Pnma", "share_of_atoms": 0.5, "formation_energy_eV_per_atom": -3.095, "structure_is_from": "the Materials Project"}], "energy_above_that_mixture_meV_per_atom": 42}, "notes_on_the_results": {"notes": ["Through its 12 O, Sr shares faces with 6 Sr, 4 Hf and 4 Nb, and corners with 12 Sr. Through its 6 O, Hf shares faces with 8 Sr, and corners with 4 Hf (Hf–O–Hf 180°) and 2 Nb. Through its 6 O, Nb shares faces with 8 Sr, and corners with 2 Hf and 4 Nb (Nb–O–Nb 180°).", "Another structure of this formula, one from the Materials Project in space group Fm-3m, lies 16 meV per atom above the crystal."]}, "run_times": {"relaxation_and_ground_state": ["The learned potential PET-MAD, first guess at the structure, which DFT may not use (10 atoms): 13 s on 4 vCPUs (AMD EPYC).", "r²SCAN single point, 12 runs: from 7 s (10 atoms, 192 k-points, light settings) to 27 s (20 atoms, 98 k-points, spin-polarised, light settings) on 4 vCPUs (AMD EPYC), summing to 3.2 min.", "r²SCAN single point, 4 runs (spin-polarised): from 10 s (20 atoms, 96 k-points, light settings) to 40 s (40 atoms, 54 k-points, light settings) on 16 vCPUs (AMD EPYC), summing to 98 s.", "r²SCAN relaxation, 3 runs (spin-polarised): from 15 s (10 atoms, 648 k-points, 4 steps) to 47 s (20 atoms, 324 k-points, 5 steps) on 16 vCPUs (AMD EPYC), summing to 78 s.", "r²SCAN single point (20 atoms, 100 k-points, spin-polarised, light settings): 30 s on 4 vCPUs (AMD EPYC).", "r²SCAN single point with band energies (20 atoms, 324 k-points, bands at 103 k-points, spin-polarised): 37 s on 16 vCPUs (AMD EPYC).", "r²SCAN single point with density of states (20 atoms, 98 k-points, 784-point k-mesh for the density of states, spin-polarised): 29 s on 16 vCPUs (AMD EPYC).", "r²SCAN+SOC single point with density of states (20 atoms, 98 k-points, 784-point k-mesh for the density of states): 84 s on 16 vCPUs (AMD EPYC).", "Together these used 1.7 vCPU-hours."]}}